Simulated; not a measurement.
{"film": "amorphous Ga–Zn oxide (Ga:Zn = 5:1)", "defect": "none", "method": "Plane-wave PAW DFT in VASP 6.6.1, with the potentials In_d, Ga_d_GW, Zn, O and H, at 450 eV, in a periodic amorphous cell of about 72 metal atoms, made self-consistent at the one k-point (¼, ¼, ¼). Each run begins with a rough one in PBEsol, which in a charged cell gives a BRMIX warning, as it starts from neutral atoms. Every run is a single point at a structure that r²SCAN relaxed in our DFT code, in a cell that a learned potential had quenched. r²SCAN and LAK are meta-GGAs, and HSE06 is a screened hybrid. A quadrupole coupling, as NMR sees it, is C_Q = eQV_zz/h, where V_zz is the largest principal value in size of the electric field gradient at the nucleus, with the atoms at rest and no spin. η is that tensor's asymmetry, from 0 to 1, and near 1 the sign of C_Q means little. Q is 2.85783 for ²H, −25.58 for ¹⁷O, 772 for ¹¹⁵In, 107 for ⁷¹Ga and 122 for ⁶⁷Zn, in mb (Pyykkö, Mol. Phys. 116, 1328, 2018), the last good to 8%. The cores are frozen, so their polarisation is left out. Semicore r²SCAN frees the s and p shells under the metals' d shells, with their _sv_GW potentials at 520 eV. In, Ga and Zn count as bonded to O within 2.65, 2.35 and 2.5 Å, and to H within 2.45, 2.2 and 2.25, and H to O within 1.3.", "film's_making": "The film is modelled by 8 cubic, periodic and stoichiometric cells of 174 atoms, with no surface and no hydrogen of their own. A learned potential cooled each from a melt, at 10 K/ps from 1,900 to 700 K, at no pressure. r²SCAN relaxed the cells to zero pressure, though a cube keeps a shear stress of about 1 GPa, and aged them: it put a vacancy (neutral, and +2) or a proton at each O, or a hydride beside each metal atom, relaxed, undid that and relaxed again, and kept any form that was over 0.04 eV lower with no O–O or metal–metal bond. A wider search can still find lower ones. A sputtered or ALD film isn't made so, and its structure may differ.", "known_errors": "Against PySCF's r²SCAN with all electrons in 11 small molecules, the gradients at In, Ga and Zn were on average 10 to 12% too small with the usual potentials, and 2 to 4% with semicore ones, which free the next s and p shells. With either they were about 4% too small at O, and 3% too large at H. In four cells of amorphous InGaZnO₄, semicore potentials raised In's by 10%, Ga's by 9% and Zn's by 4%. No value here is corrected for that. In five defects' cells with the usual potentials, a cutoff of 600 eV or four k-points moved an element's in r²SCAN by under 1% on average. No larger cell was tried, and no second code has repeated a film.", "lab_check": "Against seven measured couplings of Zn, Ga and O in crystalline oxides and hydroxides, r²SCAN's median miss was 20%, which misses our bar of 15%, LAK's 20% and HSE06's 18%. r²SCAN's were 20 to 26% too small at three Ga, 43% at the one Zn, and up to 17% too large at three O. With semicore potentials, which we tried afterwards, its median miss was 18%. We found none at In or H, or in a film.", "series": "Quadrupole couplings: perfect cells of amorphous Ga–Zn oxide (Ga:Zn = 5:1)", "cell": {"name": "cell 1", "atoms": "Ga60 Zn12 O102", "side_Å": 12.77, "film's_density_g/cm³": 5.2}, "⁷¹Ga": {"columns": "the atom (and its neighbours), its shortest and longest bonds in Å, C_Q in MHz in r²SCAN, LAK, HSE06 and semicore r²SCAN, and η in r²SCAN", "rows": ["0 (5 O) 1.87 2.09 -24.3 -24.5 -25.3 -26.8 0.56", "1 (5 O) 1.84 2.11 13.5 13.9 14.1 14.3 0.79", "2 (5 O) 1.83 2.07 -24.4 -24.5 -25.3 -26.2 0.50", "3 (5 O) 1.83 2.15 -19.2 -19.6 -20.0 -21.0 0.29", "4 (5 O) 1.85 2.13 12.8 12.9 13.3 13.3 0.66", "5 (4 O) 1.83 1.92 19.1 19.3 19.7 20.4 0.38", "6 (5 O) 1.89 2.00 24.6 24.7 25.4 26.7 0.48", "7 (5 O) 1.88 1.97 11.3 11.3 11.7 12.8 0.84", "8 (4 O) 1.81 1.94 -20.0 -20.1 -20.7 -21.3 0.80", "9 (5 O) 1.88 2.01 21.1 21.1 21.8 22.9 0.24", "10 (4 O) 1.82 1.97 21.2 21.4 22.1 23.1 0.88", "11 (5 O) 1.85 2.05 -9.9 -9.9 -10.2 -10.5 0.64", "12 (5 O) 1.89 1.95 15.5 15.5 15.9 16.7 0.31", "13 (4 O) 1.83 1.90 17.4 17.3 18.1 18.5 0.60", "14 (4 O) 1.82 1.85 17.1 17.0 17.5 19.0 0.17", "15 (5 O) 1.89 1.97 11.3 11.4 11.7 12.6 0.79", "16 (5 O) 1.89 2.13 -17.7 -17.8 -18.3 -19.2 0.21", "17 (4 O) 1.80 1.92 16.6 17.0 17.3 17.7 0.66", "18 (4 O) 1.77 1.87 -18.2 -18.2 -19.0 -20.4 0.52", "19 (4 O) 1.82 1.93 26.4 26.4 27.3 28.7 0.59", "20 (5 O) 1.88 2.11 -10.9 -11.0 -11.0 -11.9 0.59", "21 (4 O) 1.85 1.89 -13.9 -14.0 -14.6 -15.5 0.51", "22 (5 O) 1.87 2.00 10.9 10.8 11.2 11.8 0.37", "23 (5 O) 1.82 2.17 -17.5 -17.6 -18.2 -18.7 0.81", "24 (4 O) 1.84 1.93 13.4 13.4 13.7 15.1 0.82", "25 (5 O) 1.86 2.02 15.1 15.2 15.5 16.4 0.62", "26 (4 O) 1.81 1.87 -11.0 -11.0 -11.5 -12.2 0.90", "27 (5 O) 1.88 1.99 12.1 12.0 12.3 13.7 0.42", "28 (4 O) 1.80 1.89 9.3 9.3 9.5 9.1 0.25", "29 (5 O) 1.87 1.94 12.0 12.0 12.2 13.4 0.40", "30 (5 O) 1.89 1.97 13.6 13.6 14.0 14.7 0.56", "31 (4 O) 1.81 1.84 -7.9 -8.0 -8.4 -8.8 0.87", "32 (5 O) 1.83 2.00 -7.7 -7.9 -8.1 -8.4 0.73", "33 (5 O) 1.84 2.25 17.0 17.2 17.4 18.6 0.36", "34 (4 O) 1.78 1.90 -16.3 -16.3 -16.9 -17.6 0.94", "35 (5 O) 1.84 2.14 14.9 15.3 15.5 -16.2 1.00", "36 (4 O) 1.82 1.88 16.5 16.5 17.0 18.2 0.06", "37 (5 O) 1.87 1.97 -6.9 -6.8 -7.1 -7.5 0.45", "38 (4 O) 1.84 1.94 -12.8 -12.9 -13.5 -14.4 0.74", "39 (4 O) 1.82 1.86 7.5 7.6 7.8 8.9 0.55", "40 (5 O) 1.88 2.01 -16.5 -16.5 -17.1 -17.6 0.84", "41 (4 O) 1.79 1.88 -15.7 -15.8 -16.4 17.0 0.95", "42 (5 O) 1.77 2.15 20.3 20.4 21.0 21.5 0.78", "43 (4 O) 1.81 1.85 -9.7 -9.8 -10.0 -10.9 0.48", "44 (4 O) 1.79 1.98 26.9 27.0 27.9 29.0 0.28", "45 (4 O) 1.82 1.89 -16.6 -16.6 -17.3 -17.8 0.81", "46 (4 O) 1.81 1.89 22.8 22.9 23.4 24.5 0.65", "47 (4 O) 1.82 1.88 11.4 11.4 11.8 12.1 0.67", "48 (5 O) 1.83 2.18 23.1 23.3 23.9 24.9 0.83", "49 (5 O) 1.84 2.22 25.7 25.9 26.4 27.6 0.64", "50 (4 O) 1.85 1.97 -16.5 -16.6 -17.3 -17.8 0.92", "51 (5 O) 1.90 2.00 -15.6 -15.7 -16.1 16.8 0.97", "52 (4 O) 1.82 1.86 -8.0 -8.0 -8.3 -9.2 0.70", "53 (5 O) 1.87 2.16 15.7 15.7 16.3 17.1 0.46", "54 (4 O) 1.82 1.86 10.0 10.0 10.4 11.3 0.39", "55 (4 O) 1.78 1.93 25.9 25.9 27.1 28.0 0.73", "56 (4 O) 1.81 1.88 -10.4 -10.4 -10.9 -11.3 0.64", "57 (5 O) 1.79 2.22 24.3 24.7 25.1 -25.8 0.96", "58 (5 O) 1.84 2.02 -11.9 -12.0 -12.2 -13.0 0.62", "59 (4 O) 1.81 1.96 17.1 17.1 17.9 18.2 0.67"], "mean_size_of_C_Q_MHz": {"all": {"r²SCAN": 15.9, "LAK": 16.0, "HSE06": 16.4, "semicore r²SCAN": 17.2}, "the 29 with 4 O": {"r²SCAN": 15.7, "LAK": 15.8, "HSE06": 16.3, "semicore r²SCAN": 17.1}, "the 31 with 5 O": {"r²SCAN": 16.0, "LAK": 16.1, "HSE06": 16.6, "semicore r²SCAN": 17.4}}}, "⁶⁷Zn": {"columns": "the atom (and its neighbours), its shortest and longest bonds in Å, C_Q in MHz in r²SCAN, LAK, HSE06 and semicore r²SCAN, and η in r²SCAN", "rows": ["60 (4 O) 1.89 2.24 36.2 36.9 36.6 37.3 0.49", "61 (5 O) 1.93 2.47 16.9 17.3 17.1 18.7 0.47", "62 (4 O) 1.88 2.01 -29.5 -29.8 -30.5 -29.3 0.90", "63 (4 O) 1.93 2.32 28.8 29.5 29.3 29.5 0.27", "64 (5 O) 1.95 2.18 21.2 21.7 21.4 21.5 0.49", "65 (5 O) 2.03 2.16 9.4 9.7 9.6 9.8 0.74", "66 (4 O) 1.90 1.98 -12.9 -13.1 -13.3 -12.9 0.64", "67 (4 O) 1.91 2.04 16.5 16.7 16.8 17.0 0.51", "68 (4 O) 1.90 2.10 27.2 27.4 27.4 28.1 0.41", "69 (5 O) 1.96 2.12 27.8 28.3 27.7 28.3 0.24", "70 (4 O) 2.01 2.15 15.5 15.7 -16.1 -17.7 1.00", "71 (5 O) 1.96 2.26 15.7 16.1 16.0 16.0 0.32"], "mean_size_of_C_Q_MHz": {"all": {"r²SCAN": 21.5, "LAK": 21.8, "HSE06": 21.8, "semicore r²SCAN": 22.2}, "the 7 with 4 O": {"r²SCAN": 23.8, "LAK": 24.2, "HSE06": 24.3, "semicore r²SCAN": 24.5}, "the 5 with 5 O": {"r²SCAN": 18.2, "LAK": 18.6, "HSE06": 18.4, "semicore r²SCAN": 18.9}}}, "¹⁷O": {"columns": "the atom (and its neighbours), its shortest and longest bonds in Å, C_Q in MHz in r²SCAN, LAK, HSE06 and semicore r²SCAN, and η in r²SCAN", "rows": ["72 (Ga4) 1.97 2.15 -1.03 -0.98 -1.06 -1.03 0.36", "73 (Ga3) 1.85 1.99 5.85 5.52 6.00 5.87 0.52", "74 (Ga3) 1.83 1.97 3.40 3.13 3.55 3.40 0.41", "75 (Ga3) 1.85 1.92 6.08 5.69 6.28 6.10 0.21", "76 (Ga2Zn) 1.89 1.91 4.20 3.89 4.35 4.21 0.53", "77 (Ga2Zn) 1.82 2.00 5.45 5.12 5.62 5.46 0.33", "78 (Ga3) 1.78 2.11 5.26 4.97 5.40 5.27 0.79", "79 (Ga3Zn) 1.88 2.16 2.80 2.60 2.94 2.81 0.55", "80 (Ga3) 1.88 1.92 5.57 5.26 5.73 5.58 0.81", "81 (Ga2Zn) 1.85 1.93 5.78 5.37 5.96 5.80 0.39", "82 (Ga3) 1.86 2.07 -4.66 -4.42 -4.83 -4.69 0.69", "83 (Ga2Zn) 1.79 1.93 4.52 4.16 4.72 4.52 0.47", "84 (Ga2Zn) 1.85 2.04 5.09 4.70 5.27 5.10 0.75", "85 (Ga3) 1.84 1.92 4.84 4.58 4.97 4.84 0.55", "86 (Ga2Zn) 1.82 2.12 5.27 4.94 5.47 5.29 0.64", "87 (Ga3) 1.79 2.22 -5.42 -5.06 -5.67 -5.44 0.70", "88 (Ga4) 1.91 2.13 1.60 1.41 1.74 1.60 0.59", "89 (Ga3) 1.81 2.01 5.76 5.41 5.93 5.77 0.75", "90 (Ga2Zn) 1.81 1.94 5.43 5.07 5.61 5.44 0.62", "91 (Ga3Zn) 1.92 2.03 1.62 1.52 1.75 1.63 0.55", "92 (Ga2Zn) 1.85 2.00 5.28 4.99 5.41 5.28 0.77", "93 (Ga2) 1.77 1.79 5.57 5.17 5.73 5.58 0.55", "94 (Ga3) 1.82 2.22 5.28 4.99 5.45 5.29 0.49", "95 (Ga3) 1.84 1.89 5.06 4.83 5.20 5.08 0.68", "96 (Ga3) 1.85 1.93 5.52 5.22 5.69 5.54 0.45", "97 (Ga2Zn) 1.84 1.93 5.25 4.92 5.43 5.26 0.23", "98 (Ga3) 1.86 1.93 6.63 6.16 6.85 6.66 0.29", "99 (Ga3) 1.84 1.94 6.11 5.75 6.30 6.13 0.81", "100 (Ga3) 1.83 1.89 4.71 4.40 4.93 4.73 0.67", "101 (Ga3) 1.83 1.92 5.94 5.65 6.09 5.96 0.37", "102 (Ga2Zn2) 1.87 2.26 3.47 3.26 3.64 3.48 0.28", "103 (Ga3) 1.82 1.97 6.16 5.75 6.33 6.18 0.32", "104 (Ga3) 1.87 1.89 6.32 6.00 6.50 6.34 0.34", "105 (Ga3) 1.82 1.95 5.59 5.20 5.81 5.60 0.26", "106 (Ga3) 1.86 1.93 4.84 4.49 5.03 4.85 0.50", "107 (Ga3) 1.88 1.97 4.90 4.55 5.05 4.91 0.41", "108 (Ga2Zn) 1.83 1.96 4.84 4.53 4.98 4.86 0.36", "109 (Ga2Zn) 1.85 2.12 5.68 5.43 5.82 5.68 0.47", "110 (Ga3) 1.84 1.95 5.25 4.82 5.48 5.26 0.86", "111 (Ga3) 1.82 1.98 4.85 4.54 5.02 4.87 0.25", "112 (Ga3) 1.81 2.02 5.51 5.13 5.70 5.51 0.20", "113 (Ga3) 1.82 1.95 5.84 5.42 6.04 5.85 0.55", "114 (Ga3) 1.84 1.96 5.64 5.35 5.80 5.66 0.59", "115 (Ga3) 1.85 1.99 5.59 5.31 5.74 5.60 0.31", "116 (Ga3) 1.87 1.96 5.41 5.16 5.54 5.44 0.18", "117 (GaZn2) 1.82 2.01 6.26 5.97 6.38 6.26 0.24", "118 (Ga2Zn) 1.83 1.98 4.64 4.30 4.78 4.65 0.65", "119 (GaZn2) 1.80 1.97 4.56 4.31 4.67 4.56 0.88", "120 (Ga3) 1.84 2.03 5.33 5.01 5.51 5.34 0.12", "121 (Ga2Zn) 1.82 1.91 5.83 5.43 6.01 5.85 0.52", "122 (Ga2Zn2) 1.87 2.47 -4.60 -4.38 -4.78 -4.62 0.86", "123 (Ga2Zn) 1.84 1.98 6.09 5.79 6.22 6.11 0.46", "124 (Ga3Zn) 1.83 2.24 4.03 3.78 -4.20 4.04 0.99", "125 (Ga3) 1.83 2.00 3.72 3.57 3.84 3.73 0.73", "126 (Ga3Zn) 1.95 2.25 -2.72 -2.60 -2.78 -2.72 0.92", "127 (Ga3) 1.84 1.94 6.72 6.34 6.89 6.74 0.22", "128 (Ga3) 1.84 1.88 6.28 5.86 6.50 6.31 0.18", "129 (Ga3) 1.84 2.15 5.89 5.47 6.09 5.91 0.76", "130 (Ga3) 1.87 1.98 3.74 3.57 3.82 3.75 0.89", "131 (Ga2Zn) 1.86 1.95 4.41 4.21 4.52 4.42 0.59", "132 (Ga2) 1.77 1.78 -4.88 -4.45 -5.16 -4.89 0.86", "133 (GaZn2) 1.88 1.93 5.38 5.02 5.56 5.39 0.50", "134 (Ga3Zn) 1.90 2.03 -1.66 -1.59 -1.69 -1.67 0.72", "135 (GaZn3) 1.85 2.08 2.82 2.70 2.91 2.81 0.76", "136 (Ga3) 1.83 1.93 6.92 6.58 7.09 6.94 0.25", "137 (Ga3) 1.83 1.90 6.66 6.32 6.81 6.68 0.39", "138 (Ga2Zn) 1.81 1.94 -4.79 -4.52 -4.98 -4.81 0.83", "139 (Ga4) 1.91 2.16 -2.69 -2.63 -2.73 -2.70 0.70", "140 (Ga3) 1.82 1.97 6.40 6.02 6.57 6.42 0.46", "141 (GaZn3) 1.83 2.32 3.68 3.51 3.77 3.70 0.92", "142 (Ga3Zn) 1.87 2.14 1.82 1.74 1.91 1.84 0.35", "143 (Ga3) 1.86 1.87 5.81 5.51 5.95 5.84 0.25", "144 (Ga3) 1.86 1.97 5.62 5.22 5.84 5.63 0.46", "145 (Ga3) 1.84 1.94 5.78 5.38 5.98 5.80 0.25", "146 (Ga3) 1.85 1.98 4.25 -3.98 4.47 4.26 0.98", "147 (Ga3) 1.86 1.88 5.49 5.09 5.74 5.51 0.55", "148 (Ga3) 1.91 1.95 3.60 -3.41 3.76 3.62 0.98", "149 (Ga3) 1.80 1.97 3.22 3.08 3.34 3.24 0.67", "150 (Ga2Zn) 1.82 1.96 4.55 4.24 4.71 4.56 0.20", "151 (Ga2Zn2) 1.90 2.12 2.40 2.28 2.54 2.40 0.44", "152 (Ga3Zn) 1.96 2.15 2.40 2.31 2.49 2.40 0.72", "153 (Ga3) 1.84 2.05 6.68 6.31 6.85 6.70 0.33", "154 (Ga2Zn) 1.85 2.02 5.97 5.61 6.14 5.98 0.61", "155 (Ga3Zn) 1.87 2.18 2.58 2.42 2.73 2.59 0.45", "156 (Ga3) 1.81 1.93 5.87 5.56 6.02 5.89 0.34", "157 (Ga2Zn2) 1.86 2.14 -2.10 -1.93 -2.24 -2.11 0.74", "158 (Ga3) 1.86 1.93 6.18 5.81 6.37 6.19 0.36", "159 (Ga3Zn) 1.95 2.21 3.26 3.16 3.33 3.27 0.47", "160 (Ga3) 1.81 1.96 5.14 4.90 5.27 5.15 0.90", "161 (Ga3) 1.84 2.02 -5.33 -5.03 -5.53 -5.36 0.83", "162 (Ga3) 1.91 2.00 3.20 3.07 3.33 3.21 0.29", "163 (Ga3) 1.81 1.90 5.56 5.26 5.74 5.57 0.65", "164 (Ga3) 1.85 1.89 5.42 5.09 5.62 5.43 0.27", "165 (Ga3) 1.85 1.90 6.33 5.94 6.53 6.35 0.26", "166 (Ga2Zn) 1.84 2.09 5.61 5.23 5.83 5.63 0.51", "167 (Ga2Zn2) 1.92 2.10 -1.69 -1.62 -1.75 -1.70 0.96", "168 (Ga2Zn) 1.85 1.99 3.04 2.77 3.24 3.06 0.58", "169 (Ga3) 1.89 2.00 5.67 5.32 5.83 5.68 0.45", "170 (Ga4) 1.90 2.17 2.70 2.60 2.76 2.71 0.72", "171 (Ga2Zn) 1.82 1.90 6.01 5.62 6.20 6.03 0.50", "172 (Ga3) 1.84 1.88 5.44 5.00 5.68 5.46 0.45", "173 (Ga2Zn) 1.81 1.98 4.65 4.30 4.85 4.66 0.77"], "mean_size_of_C_Q_MHz": {"all": {"r²SCAN": 4.79, "LAK": 4.51, "HSE06": 4.95, "semicore r²SCAN": 4.81}, "the 80 with 3 metals": {"r²SCAN": 5.34, "LAK": 5.01, "HSE06": 5.51, "semicore r²SCAN": 5.35}, "the 20 with 4 metals": {"r²SCAN": 2.58, "LAK": 2.45, "HSE06": 2.69, "semicore r²SCAN": 2.59}}}, "run_times": ["r²SCAN ground state, with core levels and field gradients, in VASP (174 atoms): 551 s on 16 vCPUs (Intel Xeon).", "LAK ground state, with core levels and field gradients, in VASP (174 atoms): 617 s on 16 vCPUs (Intel Xeon).", "HSE06 ground state, with core levels and field gradients, in VASP (174 atoms): 3,455 s on 16 vCPUs (AMD EPYC).", "semicore r²SCAN ground state, with core levels and field gradients, in VASP (174 atoms): 4,383 s on 16 vCPUs (AMD EPYC)."]}